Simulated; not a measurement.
{"title": "BH₃(g) → BH₂* + H*, at two neighbouring atoms of a step's edge (bare C and bare C) on otherwise H-covered 4H-SiC(0001) with bilayer steps", "sort": "dissociative adsorption", "process": "epitaxy on 4H-SiC from the vapour, or its doping, pretreatment or contamination", "equation": "BH₃(g) → BH₂* + H*", "surface": "H-covered 4H-SiC(0001) with bilayer steps: the face that ends in Si, with a strip of the top bilayer, four zigzag chains wide, that runs along ⟨11-20⟩ and repeats every eight. The slab is two atomic layers thinner between the strips. The site is at the edge that ends in atoms with one dangling bond each. At the other edge, a top atom of Si is bonded to the lower terrace, and one of C bears two H. The terraces are far narrower than an off-axis wafer's, and only one of the polytype's two sorts of bilayer is on top. Each dangling bond bears H, except at the reacting site. The site is two neighbouring atoms of a step's edge (C and C), which are bare. What it costs to uncover a site isn't counted. In the equation, * marks a group on the surface.", "molecules": ["borane"], "series": [{"series": "dissociative adsorption, as the face changes (reaction: BH₃(g) → BH₂* + H*; crystal: 4H-SiC; cover of the other sites: H)", "what_changes": "the face", "here": "(0001) with bilayer steps, at two neighbouring atoms of a step's edge (bare C and bare C)"}, {"series": "dissociative adsorption, as the reaction changes (crystal: 4H-SiC; face: (0001) with bilayer steps; cover of the other sites: H; at two neighbouring atoms of a step's edge (bare C and bare C))", "what_changes": "the reaction", "here": "BH₃(g) → BH₂* + H*"}, {"series": "dissociative adsorption, as the site changes (reaction: BH₃(g) → BH₂* + H*; crystal: 4H-SiC; face: (0001) with bilayer steps; cover of the other sites: H)", "what_changes": "the site", "here": "at two neighbouring atoms of a step's edge (bare C and bare C)"}], "method": {"slab": "The slab has 6 atomic layers, and was built at the bulk's r²SCAN+rVV10 lattice constants. Its lowest two layers are held, as is the underside's ending of H. The top's reconstruction and cover were chosen, and weren't tested against others. For this record DFT relaxed all but the 96 held atoms of the slab's 222 (Si₈₀C₈₀H₆₂), in a periodic cell of 12.30 by 21.30 Å at 90° (2.62 nm²) that is 22.5 Å high.", "dft": "Plane-wave PAW DFT in our DFT code, with a cutoff of 510 eV (around which the plane waves fade out), the single k-point (0.25, 0.25), Gaussian smearing of 0.02 eV and a dipole correction. Each gas is one molecule in a box, at the same cutoff. Structures were converged on r²SCAN+rVV10's own forces, to 0.03 eV/Å unless a doubt says otherwise, by our optimiser, in which a learned potential only chooses the next point. Each energy is then a single point with a search for lower electronic states, magnetic ones included. The values in HSE06-D3(BJ), rev-vdW-DF2 and RPBE are such single points on r²SCAN+rVV10's structures, and not those methods' own minima or saddles. RPBE has no dispersion term, so can put a state that dispersion binds, as it does a large adsorbed molecule, far too high.", "search": "Paths were searched with the potential PET-MAD (PET-MAD-S 1.6, learned from r²SCAN without spin), with D3(BJ) added. From 2 choices of reacting atoms it relaxed 96 poses with the bonds half made, tried to climb from 2 of them to saddles, and drove the bonds from 10 other starts, and found 8 paths, repeats included. 2 of the lowest paths were then tried in DFT. The record gives one that runs downhill from the gas if there is one, and otherwise the lowest, preferring those without side reactions. Each saddle has a negative curvature in DFT, and was followed down on both sides. A lower path, or another reaction altogether, may exist. Any barrier between the gas and the path's start wasn't searched for in DFT.", "zero_point_terms": "They are harmonic, from the vibrations of 14 atoms at and around the reacting bonds, with all the others held. Each is for r²SCAN+rVV10's own states, and needn't suit a method whose value is between others.", "warnings": "The optimiser's points go through the program's interface for dynamics, which can warn of a trajectory's energy whenever the search jumps to an unrelated structure. A real change of electronic state at a given structure shows against its single point, and is then listed as a doubt."}, "known_errors": ["This sort of step missed our check against measurements. Against 3 measured activation energies of hydrides' and HCl's sticking on Si(001) and Ge(001), with zero-point terms added and the lowest of our mechanisms for each, r²SCAN+rVV10 was off by 0.33 eV on average (98% of their mean size), and too low in each. On the same structures the error was 0.26 eV (77%) in HSE06-D3(BJ), 0.21 eV (62%) in rev-vdW-DF2, 0.19 eV (57%) in RPBE. An apparent activation energy of sticking is only a rough measure of the saddle's energy from the gas.", "In 94 random steps of this kind, a second search with two to four times the tries found a path more than 0.1 eV lower, or one with no barrier, in 6, where barriers averaged 1.0 eV. Six slower ones hadn't ended, and neither search can find a mechanism that wasn't among its routes.", "On our structures, mostly of non-metals, VASP's single points repeated 133 of r²SCAN+rVV10's barriers to 0.008 eV on average (1% of their mean size), and 159 reaction energies to 0.012 eV (1%). A finer k-mesh moved such values by under 0.01 eV on average (under 1%), and by 0.17 eV at most.", "Energies are electronic ones, extrapolated to no smearing, with no zero-point, thermal or entropy terms and no spin–orbit coupling. They hold for this slab and coverage, and the slab's size wasn't varied for this case."], "doubts": ["Some of these results are doubtful; see the notes after them."], "reacting_bonds": {"site_and_mechanism": "BH₂ goes to a surface C atom and H to the other", "bonds_to_form": ["B223–C30", "H224–C31"], "bonds_to_break": ["B223–H224"]}, "outcome": "One saddle was found on the path.", "values": [{"quantity": "barrier", "definition": "The energy of the saddle less that of the adsorbed complex. The path itself starts 0.12 eV above the latter, and no barrier between those two was calculated.", "eV": {"r²SCAN+rVV10": 0.24, "HSE06-D3(BJ)": 0.26, "rev-vdW-DF2": -0.01, "RPBE": 0.28}, "agreement": "The slab's 3 methods with dispersion lie on both sides of zero, and span 0.27 eV, or 112% of r²SCAN+rVV10's value.", "zero_point_term_to_add_eV": {"r²SCAN+rVV10": -0.16}}, {"quantity": "saddle's energy from the gas", "definition": "The energy of the saddle less that of the reactants apart. It's negative where the saddle lies below the gas's level.", "eV": {"r²SCAN+rVV10": -0.7, "HSE06-D3(BJ)": -0.74, "rev-vdW-DF2": -0.84, "RPBE": -0.24}, "agreement": "The slab's 3 methods with dispersion agree on the sign, and span 0.14 eV, or 20% of r²SCAN+rVV10's value. RPBE, without dispersion, has the same sign as r²SCAN+rVV10.", "zero_point_term_to_add_eV": {"r²SCAN+rVV10": -0.01}}, {"quantity": "reverse barrier", "definition": "The energy of the saddle less that of the path's end.", "eV": {"r²SCAN+rVV10": 3.66, "HSE06-D3(BJ)": 3.91, "rev-vdW-DF2": 3.61, "RPBE": 3.57}, "agreement": "The slab's 3 methods with dispersion span 0.30 eV, or 8% of r²SCAN+rVV10's value.", "zero_point_term_to_add_eV": {"r²SCAN+rVV10": -0.22}}, {"quantity": "adsorption energy", "definition": "The energy of the adsorbed complex less that of the reactants apart. It's negative where the gas binds, before it reacts. Only places near the reacting sites were searched.", "eV": {"r²SCAN+rVV10": -0.93, "HSE06-D3(BJ)": -1.0, "rev-vdW-DF2": -0.84, "RPBE": -0.52}, "agreement": "The slab's 3 methods with dispersion agree on the sign, and span 0.16 eV, or 17% of r²SCAN+rVV10's value. RPBE, without dispersion, has the same sign as r²SCAN+rVV10.", "zero_point_term_to_add_eV": {"r²SCAN+rVV10": 0.15}}, {"quantity": "reaction energy", "definition": "The energy of the path's end less that of the reactants apart. It's negative where the step releases energy. The product is the minimum in which this path ends, and may not be the lowest.", "eV": {"r²SCAN+rVV10": -4.36, "HSE06-D3(BJ)": -4.66, "rev-vdW-DF2": -4.45, "RPBE": -3.81}, "agreement": "The slab's 3 methods with dispersion agree on the sign, and span 0.30 eV, or 7% of r²SCAN+rVV10's value. RPBE, without dispersion, has the same sign as r²SCAN+rVV10.", "zero_point_term_to_add_eV": {"r²SCAN+rVV10": 0.22}}], "rate_constants": {"about": "log₁₀ of rates in s⁻¹ over one saddle at one site, by harmonic transition-state theory. Each takes its method's energies, and r²SCAN+rVV10's quantum vibrations of the atoms that the zero-point terms cover, with those under 50 cm⁻¹ raised to that. The spread is that of the methods with dispersion. It isn't the whole error, since tunnelling, other paths, anharmonic motion and the other atoms' entropy are left out. None is given where a barrier is too low for the theory, or from a molecule that the method binds by under 3kT. They haven't been checked against measurements, and aren't rates of growth or etching.", "tables": [{"of": "Backwards from the path's end over the saddle.", "rates": [{"celsius": 1100, "log10_per_second": {"r²SCAN+rVV10": 1.4, "HSE06-D3(BJ)": 0.4, "rev-vdW-DF2": 1.6, "RPBE": 1.7}, "spread_in_decades": 1.2}, {"celsius": 1350, "log10_per_second": {"r²SCAN+rVV10": 3.4, "HSE06-D3(BJ)": 2.6, "rev-vdW-DF2": 3.6, "RPBE": 3.7}, "spread_in_decades": 1.0}, {"celsius": 1600, "log10_per_second": {"r²SCAN+rVV10": 4.9, "HSE06-D3(BJ)": 4.2, "rev-vdW-DF2": 5.0, "RPBE": 5.1}, "spread_in_decades": 0.8}]}]}, "notes": ["In the potential, 1 of the 8 paths that were found reached the product with no saddle.", "rev-vdW-DF2's values are less sure, since the program warned of the adsorbed complex (changed order).", "RPBE's values are less sure, since the program warned of the adsorbed complex (changed order)."], "states": {"about": "All of these are r²SCAN+rVV10's, unless a key names another method. An atom's number is its place in the cell, and a bonded neighbour is any atom within about 1.3 times the sum of the covalent radii, which at a saddle can be a mere contact. Energies count from the surface before the step, with any arriving gas far away. An imaginary wavenumber is from DFT's curvature along a direction that the optimiser's model gave, so its size is a lower limit. Stiff vibrations are the harmonic ones above 1300 cm⁻¹, of the atoms around the reacting bonds alone. Bader's charges are left out where their basins were doubtful, and on a slab with covalent bonds between like atoms, where their signs can mislead. Löwdin's are on another scale, and are too positive by the electrons that their orbitals miss, as their mean shows. Atoms' moments are Hirshfeld's. A slab's gap and edges are those of the whole thin slab at its k-points, surface states and underside included, so they aren't the material's own. Those points omit Γ, so they can overstate even the slab's gap, and serve only to compare states. Where a molecule has no bound empty level, its LUMO is a state of its box. The dipole is the whole cell's, and is positive where its positive end is on top.", "in_order": [{"state": "the surface before the step", "is": "a minimum", "stiff_vibrations_per_cm": [2179, 2180, 2191], "bonded_neighbours_Å": {"C30": "Si15 1.84, Si14 1.85, Si46 1.85", "C31": "Si15 1.84, Si16 1.85, Si47 1.85"}, "loewdin_charges_e": {"C30": -0.78, "C31": -0.78, "mean of all atoms": 0.04}, "moments_muB": {"cell": 2.0, "C31": 0.61, "C30": 0.61, "Si15": 0.11}, "gap_eV": {"r²SCAN+rVV10": 1.62, "HSE06-D3(BJ)": 2.3}, "band_edges_from_the_vacuum_eV": {"r²SCAN+rVV10": {"highest_filled": -5.94, "lowest_empty": -4.33}, "HSE06-D3(BJ)": {"highest_filled": -6.32, "lowest_empty": -4.02}}, "dipole_e_Å": -2.42}, {"state": "the arriving gas", "is": "a molecule of BH₃", "lengths_Å": {"B223–H224": 1.19}, "stiff_vibrations_per_cm": [2560, 2691, 2692], "bonded_neighbours_Å": {"B223": "H225 1.19, H226 1.19, H224 1.19", "H224": "B223 1.19"}, "loewdin_charges_e": {"B223": 0.02, "H224": 0.06, "mean of all atoms": 0.05}, "homo_lumo_gap_eV": {"r²SCAN+rVV10": 6.27, "HSE06-D3(BJ)": 7.17}}, {"state": "the adsorbed complex", "is": "a minimum off the path, the lowest that was found with the gas whole, which may lie at another site", "energy_eV": -0.93, "lengths_Å": {"B223–H224": 1.19, "B223–H207": 1.28, "B223–Si15": 2.17}, "stiff_vibrations_per_cm": [1502, 2139, 2209, 2211, 2365, 2568, 2654], "bonded_neighbours_Å": {"Si15": "H207 1.68, H226 1.89, C31 1.83, C30 1.83, C27 1.94, B223 2.17", "H207": "B223 1.28, Si15 1.68", "B223": "H224 1.19, H225 1.19, H226 1.23, H207 1.28, Si15 2.17", "H224": "B223 1.19"}, "loewdin_charges_e": {"Si15": 1.18, "H207": 0.1, "B223": -0.5, "H224": 0.08, "mean of all atoms": 0.04}, "moments_muB": {"cell": 2.0, "C31": 0.61, "C30": 0.61}, "gap_eV": {"r²SCAN+rVV10": 1.65, "HSE06-D3(BJ)": 2.33}, "dipole_e_Å": -2.62, "other_bonds_since_the_reactants": "Si15–B223, Si15–H226 and H207–B223 formed"}, {"state": "the path's start", "is": "a minimum", "energy_eV": -0.81, "lengths_Å": {"B223–C30": 1.58, "H224–C31": 3.11, "B223–H224": 1.19}}, {"state": "the saddle", "is": "a saddle", "energy_eV": -0.7, "lengths_Å": {"B223–C30": 1.6, "H224–C31": 2.8, "B223–H224": 1.23}, "angles_deg": {"H224–B223–C30": 114, "B223–H224–C31": 110}, "imaginary_wavenumber_per_cm": 422, "stiff_vibrations_per_cm": [1980, 2175, 2181, 2189, 2294, 2354], "bonded_neighbours_Å": {"C30": "B223 1.60, Si15 1.87, Si14 1.88, Si46 1.90", "C31": "Si15 1.84, Si16 1.85, Si47 1.85", "B223": "H224 1.23, H225 1.23, H226 1.27, C30 1.60", "H224": "B223 1.23"}, "loewdin_charges_e": {"C30": -0.82, "C31": -0.77, "B223": -0.34, "H224": 0.09, "mean of all atoms": 0.04}, "moments_muB": {"cell": 0.0, "C31": 0.58, "B223": -0.25, "H226": -0.22}, "gap_eV": {"r²SCAN+rVV10": 0.68, "HSE06-D3(BJ)": 1.23}, "dipole_e_Å": -2.44}, {"state": "the path's end", "is": "a minimum", "energy_eV": -4.36, "lengths_Å": {"B223–C30": 1.55, "H224–C31": 1.1, "B223–H224": 3.13}, "stiff_vibrations_per_cm": [2170, 2175, 2181, 2551, 2603, 3022], "bonded_neighbours_Å": {"C30": "B223 1.55, Si15 1.89, Si14 1.89, Si46 1.90", "C31": "H224 1.10, Si15 1.87, Si16 1.87, Si47 1.88", "B223": "H226 1.20, H225 1.20, C30 1.55", "H224": "C31 1.10"}, "loewdin_charges_e": {"C30": -0.86, "C31": -0.94, "B223": 0.02, "H224": 0.21, "mean of all atoms": 0.04}, "gap_eV": {"r²SCAN+rVV10": 3.23, "HSE06-D3(BJ)": 3.88}, "dipole_e_Å": -2.45}]}, "structures": {"about": "Positions in Å of the reacting groups and the atoms that hold them, with the vacuum along +z. The slab is periodic in its plane, so two bonded atoms may be printed a cell apart. The minima and saddles are r²SCAN+rVV10's.", "the path's start": "Si14 3.08 8.76 12.75; Si15 6.15 8.74 12.76; Si16 9.24 8.77 12.76; C30 4.62 9.67 12.18; C31 7.69 9.48 12.06; Si46 4.62 9.76 10.28; Si47 7.69 9.75 10.24; B223 4.74 10.95 13.10; H224 5.73 11.27 13.69; H225 3.95 11.92 12.86; H226 3.73 11.25 13.83", "the saddle": "Si14 3.07 8.76 12.75; Si15 6.15 8.74 12.76; Si16 9.24 8.77 12.76; C30 4.63 9.65 12.18; C31 7.69 9.48 12.06; Si46 4.62 9.75 10.28; Si47 7.69 9.75 10.23; B223 4.78 10.90 13.16; H224 5.94 11.23 13.37; H225 3.83 11.67 13.18; H226 4.59 10.81 14.41", "the path's end": "Si14 3.06 8.76 12.74; Si15 6.16 8.76 12.74; Si16 9.23 8.77 12.75; C30 4.61 9.67 12.17; C31 7.69 9.63 12.11; Si46 4.61 9.76 10.27; Si47 7.69 9.74 10.24; B223 4.61 10.92 13.09; H224 7.68 10.64 12.54; H225 3.59 11.37 13.54; H226 5.62 11.38 13.53"}, "notes_on_the_results": {"doubts": ["In the adsorbed complex the molecule is bonded to Si15, outside the named site. So a value that counts from or to that complex isn't this site's own.", "The total spin changes between the reactants apart and the path's start. The crossing between the spin states wasn't calculated, and may lie higher or slow the step."]}, "run_times": ["relaxations with the learned potential PET-MAD and D3(BJ) (222 atoms): 36 s on 8 vCPUs (Intel Xeon).", "r²SCAN+rVV10 relaxation in our DFT code, with the learned potential PET-MAD choosing the steps, 7 runs (222 to 226 atoms): 77 to 787 s each on 16 vCPUs (AMD EPYC, Intel Xeon).", "r²SCAN+rVV10 single point in our DFT code, with a search for lower electronic states, 10 runs (222 to 226 atoms): 279 to 717 s each on 16 vCPUs (AMD EPYC, Intel Xeon).", "search for the step's paths with the learned potential PET-MAD and D3(BJ) (226 atoms): 1,990 s on 16 vCPUs (AMD EPYC).", "r²SCAN+rVV10 relaxation of a molecule in our DFT code, with the learned potential PET-MAD choosing the steps (4 atoms): 18 s on 8 vCPUs (AMD EPYC).", "r²SCAN+rVV10 single point of a molecule in our DFT code, with a search for lower electronic states (4 atoms): 20 s on 8 vCPUs (AMD EPYC).", "r²SCAN+rVV10 search for saddles and their ends in our DFT code, with the learned potential PET-MAD choosing the steps (226 atoms): 11,582 s on 16 vCPUs (Intel Xeon).", "rev-vdW-DF2 single point of a molecule in our DFT code, with a search for lower electronic states (4 atoms): 9 s on 8 vCPUs (AMD EPYC).", "RPBE single point of a molecule in our DFT code, with a search for lower electronic states (4 atoms): 6 s on 8 vCPUs (AMD EPYC).", "HSE06-D3(BJ) single point of a molecule in our DFT code, with a search for lower electronic states (4 atoms): 12 s on 8 vCPUs (AMD EPYC).", "rev-vdW-DF2 single point in our DFT code, with a search for lower electronic states (222 atoms): 195 s on 16 vCPUs (AMD EPYC).", "RPBE single point in our DFT code, with a search for lower electronic states (222 atoms): 178 s on 16 vCPUs (AMD EPYC).", "HSE06-D3(BJ) single point in our DFT code, with a search for lower electronic states (222 atoms): 53 s on one H200.", "rev-vdW-DF2 single points on 3 structures in our DFT code, with a search for lower electronic states (226 atoms): 1,561 s on 16 vCPUs (Intel Xeon).", "RPBE single points on 3 structures in our DFT code, with a search for lower electronic states (226 atoms): 714 s on 16 vCPUs (Intel Xeon).", "HSE06-D3(BJ) single points on 3 structures in our DFT code, with a search for lower electronic states (226 atoms): 93 s on one H100.", "r²SCAN+rVV10 force constants by finite differences in our DFT code, 4 runs (222 to 226 atoms): 1,767 to 3,935 s each on 16 vCPUs (AMD EPYC, Intel Xeon).", "r²SCAN+rVV10 force constants by finite differences in our DFT code (4 atoms): 39 s on 8 vCPUs (AMD EPYC)."]}